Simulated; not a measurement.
{"formula": "K3SnF7", "space_group": "Cm", "property": "electric field gradients and quadrupole couplings", "method": {"name": "r²SCAN", "program": "dft", "known_error": "In our tests on 74 crystals, 83 quadrupole couplings of various elements lay typically 10% from the measured ones, and within 25% four times in five, though small ones can be far off."}, "notes": ["The gradients are for atoms at rest. Vzz is the tensor's principal value of largest size. A coupling is the size of eQVzz/h, for the isotope's tabulated quadrupole moment Q (Stone, IAEA, INDC(NDS)-0833, 2021). A site's number counts its element's sites in the structure's order.", "Spin–orbit coupling is left out, which can move the gradients at and beside Sn. In our tests it moved some heavy elements' by next to nothing, and Bi's in Bi₂Se₃ by over half.", "The remaining notes are on the crystal's structure and ground state.", "The gap of a halide in r²SCAN is typically 25 to 35% too narrow, by our tests."], "structure": {"cell": {"a": 8.613, "b": 8.335, "c": 6.543, "beta": 127.16}, "sites": [["K", "2a", 0, 0, 0], ["K", "4b", -0.0008, 0.2644, 0.4373], ["Sn", "2a", 0.4576, 0, 0.8881], ["F", "2a", 0.1892, 0, 0.5147], ["F", "2a", 0.3042, 0, 0.0237], ["F", "2a", 0.623, 0, 0.7691], ["F", "4b", 0.147, 0.3503, 0.1877], ["F", "4b", 0.3884, 0.2312, 0.7496]], "relaxed_in": "r²SCAN", "starting_structure": "a calculated one from the Alexandria database"}, "values": {"sites": {"K1": {"Vzz_1e21_V_per_m2": 1.7, "asymmetry": 0.01, "Vzz_axis": "along c", "isotope": "39K", "quadrupole_coupling_size_MHz": 2.48, "highest_NQR_line_MHz": 1.24}, "K2": {"Vzz_1e21_V_per_m2": -2.2, "asymmetry": 0.25, "Vzz_axis": "at 26° to its shortest bond (to F)", "isotope": "39K", "quadrupole_coupling_size_MHz": 3.21, "highest_NQR_line_MHz": 1.62}, "Sn": {"Vzz_1e21_V_per_m2": 2.56, "asymmetry": 0.74}, "F1": {"Vzz_1e21_V_per_m2": 9.69, "asymmetry": 0.53}, "F2": {"Vzz_1e21_V_per_m2": 10.4, "asymmetry": 0.04}, "F3": {"Vzz_1e21_V_per_m2": 10.1, "asymmetry": 0.18}, "F4": {"Vzz_1e21_V_per_m2": 10.0, "asymmetry": 0.41}, "F5": {"Vzz_1e21_V_per_m2": 10.4, "asymmetry": 0.47}}}, "ground_state": {"method": "r²SCAN", "program": "dft", "energy_above_hull_meV_per_atom": 33, "magnetic_order": "none"}, "run_times": {"this_property": ["r²SCAN single point with electric field gradients (11 atoms, 245 k-points): 14 s on 4 vCPUs (AMD EPYC)."]}}